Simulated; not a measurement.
{"formula": "Er3Al5O12", "space_group": "Ia-3d", "property": "relaxed structure and ground state", "method": {"name": "HSEsol", "program": "our DFT code", "in_general": "The crystal is relaxed with density functional theory in our DFT code, a plane-wave PAW code, using HSEsol, a hybrid of PBEsol with a quarter of exact exchange at short range, with spin. DFT starts from a learned potential's guess (PET-MAD or PET-OMat) where that lies near the starting structure, and from the starting structure too where the guess goes far. A few collinear magnetic orders are tried wherever a moment survives, and the relaxation keeps the starting symmetry unless such an order lowers it. All this is at 0 K, for perfectly ordered crystals, without zero-point energy, spin–orbit coupling, a Hubbard U or long-range dispersion forces. Here r²SCAN relaxes each crystal first and searches its magnetic orders. HSEsol then relaxes it again on a coarser k-mesh, and its energy is corrected to the usual mesh by the change that r²SCAN shows between the two. In HSE06, where we tested it, that leaves an error of about 2 meV per atom in an insulator, and up to 20 in a metal. Where both functionals give a crystal no moments and a gap of over 0.15 eV, and r²SCAN shows that the coarser mesh displaces its structure, that is corrected in the same way.", "caveats": ["Holding 4f in the core can leave false steps in formation energy against La and Lu, which keep it in the valence. We haven't measured them in HSEsol. A frozen 4f shell overstates the lanthanides' contraction. In our r²SCAN tests against measured cells, insulators' volumes were typically 2% too large with Pr or Nd and 1 to 2% too small with Dy to Tm, against 0.5% too large with Y, La or Lu.", "HSEsol keeps HSE06's screening length, which HSE06's authors chose partly by its agreement with 13 solids' measured band gaps, and this crystal may have been among them.", "Our PAW files hold the 4f electrons of Er in the core, as those of a trivalent ion, so its 4f moments and levels are left out unless a method treats that shell by name."]}, "notes": ["Er is calculated as trivalent, with its 4f electrons held in the core, so their moment and levels are left out. Its PAW file is pslibrary's, regenerated by Quantum ESPRESSO 7.5's atomic code with an added f projector that was set by agreement with VASP.", "Holding 4f in the core can leave false steps in formation energy against La and Lu, which keep it in the valence. We haven't measured them in HSEsol. A frozen 4f shell overstates the lanthanides' contraction. In our r²SCAN tests against measured cells, insulators' volumes were typically 2% too large with Pr or Nd and 1 to 2% too small with Dy to Tm, against 0.5% too large with Y, La or Lu."], "structure": {"cell": {"a": 11.846}, "sites": [["Er", "24c", 0.125, 0, 0.25], ["Al", "16a", 0, 0, 0], ["Al", "24d", 0.375, 0, 0.25], ["O", "96h", 0.0299, 0.0522, 0.6493]], "relaxed_in": "HSEsol", "starting_structure": "a measured one from the Crystallography Open Database", "before_relaxation": {"space_group": "Ia-3d", "cell": {"a": 11.983}, "sites": [["Er", "24c", 0.125, 0, 0.25], ["Al", "16a", 0, 0, 0], ["Al", "24d", 0.375, 0, 0.25], ["O", "96h", 0.0303, 0.051, 0.649]]}}, "values": {"volume_Å3_per_atom": 10.39, "density_g_per_cm3": 6.62, "band_gap_eV": 6.37, "least_direct_gap_eV": 6.37, "magnetic_order_without_4f_moments": "none"}, "measured": ["Measured at 295 K: a = 11.983 Å (Dobrzycki et al., Inorganic Chemistry, 2004; COD 4312132). The relaxed volume is 3.4% smaller. In the measured cell, the relaxed fractional coordinates put every atom within 0.02 Å of its measured place."], "notes_on_the_results": {"notes": ["Relaxed Er₃Al₅O₁₂: space group Ia-3d, 80 atoms in the primitive cell, 10.39 Å³ per atom, 6.62 g/cm³", "Neighbours: Er has 8 O (4 at 2.27 and 4 at 2.39 Å). Al1 has 6 O at 1.91 Å [AlO₆ octahedron, angles 86 to 94°]. Al2 has 4 O at 1.75 Å [AlO₄ tetrahedron, angles 100 to 114°]. O has 2 Al at 1.75 and 1.91 Å (129° apart) and 2 Er at 2.27 and 2.39 Å. The shortest Er–Al distance is 2.96 Å, Al–Al 3.31 Å and Er–Er 3.63 Å.", "Formation energy: −3.542 eV per atom, from hcp Er (space group P6_3/mmc), fcc Al (space group Fm-3m) and O₂ molecules.", "Magnetism: no moments. Er's 4f moment is left out, since its 4f electrons are held in the core.", "r²SCAN had relaxed the crystal to 10.62 Å³ per atom.", "Band gap (HSEsol): 6.37 eV, direct, at Γ. On this structure r²SCAN's gap is 5.37 eV, and direct."]}, "run_times": {"this_calculation": ["The learned potential PET-OMat, first guess at the structure, which DFT may not use (80 atoms): 11 s on 4 vCPUs (Intel Xeon).", "Our DFT code, r²SCAN single point, 3 runs (80 atoms): from 25 s (2×2×2 k-mesh) to 57 s (4×4×4 k-mesh) on 4 vCPUs, summing to 2.0 min.", "Our DFT code, r²SCAN single point (80 atoms, 4×4×4 k-mesh): 16 s on 16 vCPUs (Intel Xeon).", "Our DFT code, r²SCAN relaxation (80 atoms, 3×3×3 k-mesh, 5 steps): 4 s on one H100 GPU.", "Our DFT code, HSEsol relaxation (80 atoms, 2×2×2 k-mesh, 5 steps): 5.0 min on 32 vCPUs (AMD EPYC).", "Our DFT code, r²SCAN single point with band energies, 3 runs (80 atoms, 3×3×3 k-mesh): from 10 s to 16 s (both of those: bands at 8 k-points) on 16 vCPUs, summing to 36 s.", "Our DFT code, HSEsol single point (80 atoms, 2×2×2 k-mesh): 2.9 min on 16 vCPUs (Intel Xeon).", "Together these used 3.8 vCPU-hours and 4 s of an H100."]}}